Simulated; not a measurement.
{"step": "Ni(PF3)4* → Ni(PF3)3* + PF3*", "face": "NiSi₂(111)", "about": "Part of a network of reactions for the thermal atomic layer deposition of NiSi2 on itself. The slab was cut from the crystal at rev-vdW-DF2's lattice (a = 5.437 Å), and is 10.9 Å thick, with its lowest 50% of atoms held and Si outermost. In rev-vdW-DF2 it had the lowest surface energy of 18 endings of 9 low-index faces that aren't polar, each in its smallest cell, at chemical potentials midway between those of the film's equilibria with its two neighbouring solids. In rev-vdW-DF2's tests of this slab with Cl, CO and an adatom, a finer k-mesh than the energies' moved an energy of adsorption by up to 0.02 eV (2.5%), a wider cell (where the site was the same) by 0.009 eV (1.1%), and more held layers by 0.01 eV (1.2%), where the percentages are of those energies' mean size.", "method": "Plane-wave PAW DFT in our DFT code. rev-vdW-DF2 made the structures and vibrations, from starts that learned potentials proposed, and r²SCAN+rVV10, optB88-vdW and RPBE are single points on those structures. optB88-vdW is close kin to rev-vdW-DF2, so their agreement shows little, and RPBE has no dispersion, so it binds large fragments too weakly. A star marks what is adsorbed. Each fragment is alone in its cell on a clean face, where a film that grows is crowded and rough. Energies are electronic, with no zero-point energy unless they say so. The slab is Ni48Si96, with its lowest 72 atoms held, in a cell of 1.54 nm² by 32.5 Å, with a dipole correction. Its k-mesh is 2×2 shifted for structures and 2×2 shifted for energies, which are extrapolated from a Gaussian smearing of 0.2 eV. Each energy had a search for lower electronic states. rev-vdW-DF2's also tested for a magnet, and the other methods have spin only where it found one. Wavenumbers are with the slab held still, so by the reduced mass the stretch of a bond to one of its atoms is too low, by up to about half where that atom is much the lighter. Reactants and products are each at their lowest found, and apart, from runs that aren't among those timed here. For a metal complex that any cycle doses, a whole silane, H2, O2, O3 and N2O, that is only among the forms in which it lands from the gas. Free molecules and solids were relaxed in rev-vdW-DF2 too, in cells and meshes of their own, and each method has one cutoff for them and the slab. Atoms count as bonded within 1.22 times the sum of their covalent radii plus 0.1 Å, and hollows of different stacking aren't told apart.", "search": "The learned potential PET-MAD began 18 scans and 40 guesses with the bonds half made, and refined the lowest, which it also tried at 24 other places. Another learned potential climbed from 32 copies of the lowest tops. DFT tried 1 of the lowest paths, and a lower one may exist. Moves between sites and conformers are taken to be faster than the step. One calculator jumped between all these structures, which is the likely cause of any warning on its trajectory's energy.", "known_errors": ["Against 15 barriers of small molecules on Ru, Rh, Ir and NiAl, derived from measurements (three are those of functionals that match molecular beams, one of them RPBE), the mean absolute error was 0.41 eV (46% of the mean size) in rev-vdW-DF2, 0.50 (55%) in r²SCAN+rVV10, 0.35 (39%) in optB88-vdW and 0.16 (18%) in RPBE. On average rev-vdW-DF2 put the 7 from the gas 0.56 eV (77%) too low, the 5 splittings on the surface 0.29 eV (31%) too low and the 3 recombinations 0.28 eV (22%) too high. In rev-vdW-DF2, 29 differences between them of over 0.2 eV (0.87 on average) were 58% off, and 86% had the right sign. So rev-vdW-DF2 missed our pass mark (0.2 eV and 25%, with differences under 50% off and 85% right in sign). RPBE met it. Trends between faces are barely tested. No measured case had a halogen, a precursor or a large ligand, or was on Mo or a silicide.", "In all 26 whole reactions that were checked against tabulated enthalpies (of metal halides, carbonyls and RuO₄), all four methods put the way from the gaseous precursor to the film too far uphill, by a mean 1.6 to 1.9 eV a molecule (47% to 57% of the mean size). Their spread doesn't show this error, and how it's shared among the steps is unknown.", "A random 162 steps were searched again on PET-MAD alone, about three times as hard and from another seed. In rev-vdW-DF2 its top was over 0.1 eV lower (about 14% of a typical barrier) in 24, and that much higher in 11. Only 10 of the lower ones were converged saddles that lead to the products, and those were at most 0.5 eV lower.", "As a test of the program alone, VASP made r²SCAN+rVV10 single points on the same structures for 1099 steps of smaller fragments without spin. Its barriers differed from our DFT code's by a mean 0.004 eV (0.6% of their mean size), and by at most 0.03."], "outcome": "On the lowest proposed path DFT couldn't converge this step's saddle, so the barrier is only an estimate, which may be too high or too low. The top is no stationary point: DFT relaxed it with its reacting coordinates held where PET-MAD's path was highest, and with springs on any other bond within the adsorbate that was about to part. ", "reaction_energy_eV": {"rev-vdW-DF2": -0.12, "r²SCAN+rVV10": 0.0, "optB88-vdW": -0.1, "RPBE": 0.61, "range": "0.73 eV, 352% of their mean size (0.12 eV without RPBE)", "signs": "differ, but only by RPBE's"}, "in_rev-vdW-DF2": {"apart": {"Ni(PF3)4*": "no bond to the slab", "Ni(PF3)3*": "Ni to 1 Ni and 1 Si", "PF3*": "no bond to the slab"}, "at_the_top": {"bonds_to_the_slab_Å": "none, and the nearest contact is 2.94 Å", "own_bonds_Å": {"Ni1–P3": 2.08, "F2–P3": 1.59, "P3–F4": 1.58, "P3–F5": 1.59, "Ni1–P7": 2.12, "F6–P7": 1.58, "P7–F8": 1.58, "P7–F9": 1.58, "F10–P11": 1.61, "P11–F12": 1.59, "P11–F13": 1.61, "Ni1–P15": 2.08, "F14–P15": 1.59, "P15–F16": 1.59, "P15–F17": 1.58}, "bader_charge_e": -0.28, "bader_charges_e": {"Ni1": 0.06, "F2": -0.81, "P3": 2.32, "F4": -0.79, "F5": -0.81, "F6": -0.79, "P7": 2.38, "F8": -0.79, "F9": -0.79, "F10": -0.81, "P11": 2.24, "F12": -0.8, "F13": -0.79, "F14": -0.81, "P15": 2.31, "F16": -0.82, "F17": -0.79}, "work_function_eV": {"clean": 4.74, "with_it": 5.26}, "largest_move_of_a_slab_atom_Å": 0.15, "wavenumbers_cm-1": "43i 11 16 18 20 22 42 43 47 52 54 63 68 73 88 94 99 136 143 158 165 193 202 202 261 277 302 304 331 333 345 348 353 360 363 454 475 477 491 719 747 767 786 790 792 796 803 805 833 841 856", "structure_Å": "Ni1 0.00 0.00 3.47; F2 0.86 -3.09 2.87; P3 -0.24 -2.07 3.38; F4 -0.48 -2.73 4.80; F5 -1.50 -2.72 2.67; F6 1.77 -0.53 6.15; P7 0.65 0.33 5.45; F8 -0.53 -0.05 6.43; F9 0.99 1.74 6.07; F10 4.35 1.62 2.53; P11 2.80 1.41 2.90; F12 2.40 2.93 3.12; F13 3.17 1.09 4.44; F14 -3.10 0.38 2.88; P15 -1.77 1.10 3.35; F16 -1.96 2.46 2.56; F17 -2.33 1.61 4.74"}}, "notes": ["Ni(PF3)4* is taken as it lands from the gas, with no full bond from its Ni to the slab. A form with one may be much lower, and may be the one in which it lands on another face.", "Whatever has over nine atoms other than H is in a wider cell than the rest. Each energy is taken against its own cell's clean slab.", "In RPBE the reactant lies above the free molecule at this structure, so that method's rates here mean little."], "run_times": ["a search for a fragment's poses with the learned potential PET-MAD (161 atoms): 2,565 s on 16 vCPUs (Intel Xeon).", "a search for a step's saddles with the learned potential PET-MAD (161 atoms): 4,138 s on 16 vCPUs (AMD EPYC).", "rev-vdW-DF2 search for a saddle and its ends in our DFT code, with the learned potential PET-MAD choosing the steps, 2 runs (161 atoms): 926 to 5,577 s each on 16 vCPUs (AMD EPYC).", "rev-vdW-DF2 relaxation of a slab in our DFT code (144 atoms): 56 s on 16 vCPUs (AMD EPYC).", "rev-vdW-DF2 single point on a slab in our DFT code, with a search for lower electronic states, 3 runs (144 to 161 atoms): 79 to 817 s each on 16 vCPUs (AMD EPYC, Intel Xeon).", "r²SCAN+rVV10 single point on a slab in our DFT code, with a search for lower electronic states, 2 runs (144 to 161 atoms): 226 to 412 s each on 16 vCPUs (AMD EPYC, Intel Xeon).", "optB88-vdW single point on a slab in our DFT code, with a search for lower electronic states, 2 runs (144 to 161 atoms): 64 to 97 s each on 16 vCPUs (AMD EPYC, Intel Xeon).", "RPBE single point on a slab in our DFT code, with a search for lower electronic states, 2 runs (144 to 161 atoms): 56 to 70 s each on 16 vCPUs (AMD EPYC).", "searches for saddles and their ends with a learned potential, and not DFT (161 atoms): 42 s on one shared H100.", "rev-vdW-DF2 force constants of an adsorbate by finite differences in our DFT code, 3 runs (161 atoms): 898 to 6,527 s each on 16 vCPUs (AMD EPYC, Intel Xeon)."]}